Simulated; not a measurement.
{"formula": "SrMg2H6", "space_group": "P4/mmm", "property": "relaxed structure and formation energy", "method": {"name": "r²SCAN", "program": "dft", "known_error": "On compounds other than oxides and halides in our tests, it missed measured formation enthalpies by 0.06 eV per atom and volumes by 1.6% on average. Its competing phases and elements may have used any of our builds. Put on one zero, their energies agreed within 0.13 meV per atom in nine of ten, but about one magnetic run in fifty ended in another state."}, "notes": ["A learned potential took the relaxation's first steps, and DFT finished it. No distortion of lower symmetry was looked for, except any that an order of spins or orbitals brings, so the crystal may be unstable against one.", "The hull is built from a list of measured and predicted phases of these elements, in the same method. Most of those were relaxed by a learned potential and then loosely by DFT, which in a few left the potential's cell as it was.", "The formation energy leaves out zero-point energy, which matters with so much hydrogen.", "A label such as H1 counts that element's sites, in the structure's order.", "The formation energy is relative to fcc Sr (ferromagnetic in r²SCAN, unlike the real metal; the moments lower that metal by about 8 meV per Sr atom), hcp Mg and H₂ molecules.", "The gap in r²SCAN is typically 20 to 30% too narrow, by our tests."], "structure": {"cell": {"a": 3.783, "c": 7.982}, "sites": [["Sr", "1a", 0, 0, 0], ["Mg", "2h", 0.5, 0.5, 0.2744], ["H", "1c", 0.5, 0.5, 0], ["H", "1d", 0.5, 0.5, 0.5], ["H", "4i", 0, 0.5, 0.2137]], "relaxed_in": "r²SCAN", "before_relaxation": {"source": "a calculated one, made by putting other elements into a structure from the Materials Project or the Crystallography Open Database and relaxing it with the learned potential PET-OMat", "space_group": "P4/mmm", "cell": {"a": 3.795, "c": 8.035}, "sites": [["Sr", "1a", 0, 0, 0], ["Mg", "2h", 0.5, 0.5, 0.2741], ["H", "1c", 0.5, 0.5, 0], ["H", "1d", 0.5, 0.5, 0.5], ["H", "4i", 0, 0.5, 0.2124]]}}, "values": {"formation_energy_eV_per_atom": -0.411, "energy_above_hull_meV_per_atom": 2, "cohesive_energy_eV_per_atom": 2.55, "band_gap_eV": 3.27, "gap_is_direct": true, "least_direct_gap_eV": 3.27, "density_g_per_cm3": 2.07, "volume_Å3_per_atom": 12.69, "magnetic_order": "none", "dimensions_of_bonding": 3, "is_polar": false, "nearest_neighbours_Å": {"Mg–H": 1.8, "Sr–H": 2.55}, "neighbours": {"Sr": "12 H (8 at 2.55 and 4 at 2.67 Å) [SrH₁₂ cuboctahedron]", "Mg": "6 H (1 at 1.80, 4 at 1.95 and 1 at 2.19 Å) [MgH₆ octahedron, uneven bonds, angles 76 to 104°]", "H1": "2 Mg at 2.19 Å (180° apart) and 4 Sr at 2.67 Å", "H2": "2 Mg at 1.80 Å (180° apart)", "H3": "2 Mg at 1.95 Å (151° apart) and 2 Sr at 2.55 Å"}, "shortest_distances_of_other_pairs_Å": {"Sr–Mg": 3.46, "Mg–Mg": 3.6, "Sr–Sr": 3.78}, "lowest_mixture_of_other_formulas": [{"formula": "SrMgH4", "space_group": "Cmc2_1", "share_of_atoms": 0.667, "formation_energy_eV_per_atom": -0.487, "structure_is_from": "the Materials Project"}, {"formula": "MgH2", "space_group": "P4_2/mnm", "share_of_atoms": 0.333, "formation_energy_eV_per_atom": -0.265, "structure_is_from": "the Materials Project"}], "energy_above_that_mixture_meV_per_atom": 2}, "notes_on_the_results": {"notes": ["Through its 12 H, Sr shares faces with 4 Sr and 8 Mg, and corners with 4 Sr. Through its 6 H, Mg shares faces with 4 Sr, and corners with 6 Mg (Mg–H–Mg 151 to 180°).", "Another structure of this formula, one from Alexandria in space group P-31m, lies 22 meV per atom above the crystal.", "No moments survive from a start with parallel spins.", "The band gap is direct, at X."]}, "run_times": {"relaxation_and_ground_state": ["The learned potential PET-MAD, first guess at the structure, which DFT may not use (9 atoms): 13 s on 4 vCPUs (Intel Xeon).", "r²SCAN single point, 2 runs (9 atoms): 4 s (72 k-points, spin-polarised) and 4 s (384 k-points) on 4 vCPUs (Intel Xeon 6975P-C).", "r²SCAN relaxation (9 atoms, 72 k-points, 5 steps): 7 s on 4 vCPUs (Intel Xeon).", "r²SCAN single point with band energies, 2 runs (9 atoms, 72 k-points): 3 s (bands at 69 k-points) and 3 s (bands at 4 k-points) on 4 vCPUs.", "Together these used 2.3 vCPU-minutes."]}}